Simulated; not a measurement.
{"formula": "CuGaO2", "space_group": "Pna2_1", "property": "Seebeck coefficient against doping and temperature", "of": {"carriers": "holes"}, "method": {"name": "Boltzmann equation at a constant relaxation time, on HSE06's bands with spin–orbit coupling, as our own script fitted them to its levels and r²SCAN's", "program": "The DFT code and BoltzTraP2 26.3.1", "known_error": "In our tests on 16 doped crystals with gaps under 1 eV in r²SCAN, it missed 66 measured coefficients by 20 μV/K in the median, and nine in ten by under 70."}, "notes": ["BoltzTraP2 interpolated the bands from 134 k-points that symmetry leaves distinct, and misses further points near the edges by about 2 meV.", "Each mass is that of one parabolic band with as many holes and the same conductivity or Seebeck coefficient.", "The values without an axis are for grains of all orientations side by side.", "While one sign of carrier conducts, the coefficient depends on how the relaxation time changes with energy, and not on its length. The second set of values has scattering in proportion to the density of states, which in doped crystals missed measurements by more, nearly always falling short, and sometimes had the wrong sign.", "Doping only moves the Fermi level in the static crystal's bands, which is crude at 10²¹ per cm³. Phonon drag and polarons are left out, and whether the crystal can be so doped or so heated isn't calculated.", "The remaining notes are on the crystal's structure and ground state.", "r²SCAN binds monovalent Cu in oxides too weakly against divalent Cu and the metal, by about 0.1 eV for each Cu atom in our test against measurement. So it makes Cu₂O unstable against CuO and Cu, though the real one is stable.", "r²SCAN puts Cu's and Ag's filled d levels too high, so such a compound's gap is typically 0.8 to 1.5 eV too narrow, and can close."], "caution": "Some of these results are doubtful; see the notes after them.", "structure": {"cell": {"a": 5.5, "b": 6.618, "c": 5.236}, "sites": [["Cu", "4a", 0.0133, 0.1201, 0], ["Ga", "4a", 0.0799, 0.6229, -0.0384], ["O", "4a", 0.0584, 0.6032, 0.6083], ["O", "4a", 0.1001, 0.1548, 0.5669]], "relaxed_in": "r²SCAN", "starting_structure": "a calculated one from the Materials Project"}, "values": {"net_doping_per_cm3": [1e+18, 1e+19, 1e+20, 1e+21], "seebeck_coefficient_microvolt_per_K": {"300 K": [831, 633, 435, 238], "600 K": [891, 693, 494, 296], "900 K": [831, 720, 523, 324]}, "seebeck_coefficient_with_scattering_by_density_of_states_microvolt_per_K": {"300 K": [797, 599, 401, 208], "600 K": [887, 688, 490, 295], "900 K": [-789, 634, 544, 348]}, "seebeck_coefficient_by_axis_microvolt_per_K": {"a": {"300 K": [838, 640, 442, 246], "600 K": [898, 700, 502, 304], "900 K": [848, 726, 529, 330]}, "b": {"300 K": [827, 628, 430, 230], "600 K": [864, 666, 467, 267], "900 K": [774, 688, 490, 291]}, "c": {"300 K": [831, 633, 435, 242], "600 K": [919, 720, 522, 326], "900 K": [874, 747, 550, 351]}}, "conductivity_over_relaxation_time_1e18_per_ohm_m_s": {"300 K": [0.0022, 0.022, 0.22, 2.1], "600 K": [0.0016, 0.016, 0.16, 1.5], "900 K": [0.0014, 0.013, 0.13, 1.3]}, "conductivity_over_relaxation_time_by_axis_1e18_per_ohm_m_s": {"a": {"300 K": [0.0019, 0.019, 0.19, 1.8], "600 K": [0.0014, 0.014, 0.14, 1.4], "900 K": [0.0013, 0.012, 0.12, 1.2]}, "b": {"300 K": [0.0029, 0.029, 0.29, 2.8], "600 K": [0.0019, 0.019, 0.19, 1.8], "900 K": [0.0014, 0.013, 0.13, 1.3]}, "c": {"300 K": [0.0018, 0.018, 0.18, 1.7], "600 K": [0.0014, 0.014, 0.14, 1.4], "900 K": [0.0014, 0.014, 0.13, 1.3]}}, "undoped_seebeck_coefficient_microvolt_per_K": {"900 K": -794}, "undoped_seebeck_coefficient_with_scattering_by_density_of_states_microvolt_per_K": {"900 K": -793}, "undoped_seebeck_coefficient_by_axis_microvolt_per_K": {"a": {"900 K": -789}, "b": {"900 K": -802}, "c": {"900 K": -785}}, "undoped_conductivity_over_relaxation_time_1e18_per_ohm_m_s": {"900 K": 0.0019}, "undoped_conductivity_over_relaxation_time_by_axis_1e18_per_ohm_m_s": {"a": {"900 K": 0.0015}, "b": {"900 K": 0.0025}, "c": {"900 K": 0.0016}}, "undoped_carriers_of_each_sign_per_cm3": {"900 K": 3.2e+16}, "fermi_level_below_the_valence_band_top_eV": {"300 K": [-0.2, -0.14, -0.08, -0.01], "600 K": [-0.44, -0.32, -0.2, -0.08], "900 K": [-0.7, -0.52, -0.34, -0.16]}, "conductivity_mass_in_electron_masses": {"300 K": [13, 13, 13, 13], "600 K": [18, 18, 18, 18], "900 K": [22, 22, 22, 22]}, "seebeck_mass_in_electron_masses": {"300 K": [14, 14, 14, 13], "600 K": [11, 11, 11, 11], "900 K": [9.0, 9.0, 9.0, 8.9]}, "highest_power_factor_over_relaxation_time_1e10_W_per_m_K2_s": {"300 K": 12, "600 K": 14, "900 K": 13}, "doping_at_that_power_factor_per_cm3": {"300 K": 1e+21, "600 K": 1e+21, "900 K": 1e+21}, "seebeck_coefficient_at_that_power_factor_microvolt_per_K": {"300 K": 238, "600 K": 296, "900 K": 324}, "gap_of_these_bands_eV": 1.53}, "ground_state": {"method": "r²SCAN", "program": "dft", "energy_above_hull_meV_per_atom": 174, "magnetic_order": "none"}, "notes_on_the_results": {"notes": ["The holes are so heavy that they may hop rather than move in bands, which the calculation assumes.", "The bands are r²SCAN's, corrected by a fit to HSE06's own levels at 52 k-points. Near the edges the fit misses a point that is left out of it by about 7 meV, on average.", "The bands have a gap of 1.53 eV, against a gap of 0.53 eV in r²SCAN with spin–orbit coupling.", "Within 0.3 eV of their top, the valence bands have maxima at the zone-boundary point k = (0.5, 0.5, 0.5) (one valley, shared by 2 bands), at a point near k = (0.5, 0.5, 0.38) (2 valleys, with one spin, 0.06 eV lower), at the zone-boundary point k = (0.5, 0.5, 0.5) (one valley, 0.10 eV lower) and at the zone-boundary point k = (0.5, 0, 0) (one valley, with one spin, 0.28 eV lower). Here k is in the reciprocal axes of the conventional cell. Near the valence band's top the fit misses one of HSE06's own levels by 54 meV, so a valley there may be only the fit's, and the holes' masses and coefficients may be well off. Valleys with a barrier of under 15 meV between them count as one. Where the coupling parts the spins, a valley that is named for a point may lie beside it.", "The undoped crystal's own electrons and holes change the coefficient by 10 μV/K or more up to 10¹⁸ per cm³ at 900 K, and the second set's often at heavier doping and lower temperature too. Those values hang on the gap, and on giving electrons and holes the same relaxation time.", "The undoped values hang on the gap, and the coefficient above all on the assumption that electrons and holes have the same relaxation time. At 900 K they hold only for a perfect crystal, since a real one's defects can outnumber so few carriers. At 900 K the coefficient can be tens of μV/K off, since the sums count no state over 18 kT from the Fermi level. At 300 and 600 K the gap is too wide for the sums to give them.", "The highest power factor is sought among the dopings of 10¹⁷ to 10²¹ per cm³ that give the coefficient the carriers' own sign, and leave the Fermi level within 0.5 eV of the gap. At 300, 600 and 900 K it is still rising at one of those limits.", "The remaining notes are on the crystal's structure and ground state.", "The crystal lies 174 meV per atom above another structure of this formula, one from the Materials Project in space group R-3m."]}, "run_times": {"this_property": ["r²SCAN+SOC single point with band energies, 5 runs (16 atoms, 96 k-points): from 18 s (bands at 10 k-points) to 67 s (bands at 80 k-points) on 16 vCPUs, summing to 3.8 min.", "Gaussian-process model of a hybrid's correction to the bands, 4 runs: 2 to 3 s each on 4 vCPUs (Intel Xeon), summing to 10 s.", "HSE06+SOC single point with band energies, 4 runs (16 atoms, 24 k-points, light settings): from 4.6 min (bands at 9 k-points) to 6.8 min (bands at 12 k-points) on 16 vCPUs (Intel Xeon), summing to 22 min.", "BoltzTraP2, band interpolation and Boltzmann transport (16 atoms, 38 bands, 134 irreducible k-points): 13 s on 4 vCPUs (Intel Xeon).", "BoltzTraP2, band interpolation and search for valleys (16 atoms, 38 bands, 134 irreducible k-points): 4 s on 4 vCPUs (Intel Xeon).", "Together these used 7.0 vCPU-hours."]}}